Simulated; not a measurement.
{"subject": "A step of wet etching: the Si–O bond of Si(OH)₃–OPO(OH)₂, attacked in water by HF, with 3 further water molecules", "context": "The cluster is a free molecule that stands for one site of phosphosilicate glass, with no lattice to hold it. The etchant is met in dilute HF. Clusters and etchants are crossed systematically, so this needn't be a workable etch, and one step's rate isn't a film's etch rate.", "cluster_smiles": "O=P(O)(O)[O:2][Si:1](O)(O)O", "etchant_smiles": "[FH:3]", "numbered_atoms": "1 is the centre, 2 leaves it, and 3 or an atom like it attacks. Protons on N, O, S and halogens are free to move, so the names are of the starting forms.", "total_charge": 0, "method": {"search": "A learned potential (OrbMol-v2), with a correction for the solvent that we fitted to DFT, searched at random for the complexes, intermediates and saddles, with protons passing directly or by way of the other molecules. It kept only paths on which the named etchant breaks the named bond, though a water may bind the centre too, and which leave the cluster's other bonds whole. So an attack by another of the molecules, on another bond or on a capping group may be faster. Most of that search ran on a quicker network that we taught to copy the potential, which then refined the lowest. All structures are closed shells, so no path by way of radicals, or of the solid's own electrons and holes, was searched.", "structures_and_vibrations": "B3LYP-D4 in PySCF, in a C-PCM continuum of water with SMD's radii (but at least 2 Å for metals), then converged the lowest candidates, followed each saddle downhill to both its ends by relaxations in short steps, and gave the vibrations, by differences of its forces. Its basis is def2-SVP on H to F, and def2-TZVP on heavier atoms without the main groups' f functions, with diffuse functions on N, chalcogens and halogens. Every structure, vibration and energy here is from DFT or beyond. ", "energies": "Final energies are single points by PySCF, in the def2-TZVPD basis with density fitting, in SMD's continuum of water at 25 °C, with SMD18's radii for Br and I and at least 2 Å for each metal. Elements past Kr have def2's scalar-relativistic core potentials, and there is no other relativity, no spin–orbit coupling and no counterpoise correction. The second continuum is C-PCM, with 1.2 times the van der Waals radii (1.32 Å for H, and at least 2.4 Å for metals) and no surface tensions. The values in a vacuum are on the same structures. There most ions with two or more negative charges don't bind their last electrons, which only the basis holds in. CCSD(T) is a composite estimate of its basis limit in a vacuum, with ωB97M-V's solvation energy added: Hartree–Fock in quadruple zeta, MP2's correlation extrapolated from triple and quadruple zeta (both by PySCF), and Psi4's DLPNO-CCSD(T) less its local MP2 in triple zeta, with its normal cut-offs, but for a tight one on pairs and looser ones on triples. The bases are jun-cc-pV(n+d)Z for H, B to F and Al to Cl, cc-pwCVnZ for the d block, and aug-cc-pwCVnZ less its highest diffuse shell for the heavier p block, with core potentials from Cu on. The d block's outer cores and the heavier p block's d shells are correlated, and other cores are frozen. On 14 small reactions of ours, the local approximation was 0.014 eV (0.6% of their mean size) from canonical CCSD(T) on average, and at most 0.04 eV (3%), and bound every complex a little too weakly.", "charges_and_bond_orders": "Charges, Wiberg's bond orders (both in intrinsic atomic orbitals) and frontier levels are ωB97M-V's in SMD. Atoms are numbered by their lines in that point's own structure, and angles are in degrees.", "free_energies": "A free energy adds to each method's energy the zero-point and thermal terms of a rigid rotor and harmonic oscillator, with Grimme's free-rotor entropy for soft modes, at 1 mol/L. Each state is the lowest arrangement that was found for it, with no symmetry number or entropy of conformers, so values are for one bond. Changes of conformer and of hydrogen bonds, the moves of protons away from an intermediate's centre or within the reactants' and products' complexes, and a metal's uptake of water are all taken to be fast.", "barriers_and_rates": "The barrier is the largest rise in free energy along the path, from the separate reactants, their complex, or any intermediate that is reached before that rise's top. B3LYP-D4, with estimated thermal terms, judges which minima off the path are so reached. But where such a minimum seemed deep enough to raise the barrier, and its way in lay within about 30 kJ/mol of that top, ωB97M-V at 25 °C settles it for all methods. Every method's barrier is along the path that is lowest by ωB97M-V, which needn't be its own lowest. Rates are Eyring's, with no tunnelling or recrossing. The continuum is that of pure water at 25 °C at every temperature, which is a rough stand-in for a hot or concentrated bath, and its own entropy is counted in the energy. Bringing molecules together costs a gas's entropy here, so a barrier from the separate reactants probably grows too fast with temperature, by roughly 15 kJ/mol in 100 K, and these rates give no reliable activation energy."}, "known_errors": "These calculations missed their check against measurements, in every method. On 31 measured rates of molecules in water, ωB97M-V's barriers are 13 kJ/mol (17%) off on average, which is over a hundredfold in rate. It orders 49 of 53 clearly different pairs of molecules' rates rightly, but its differences are about as far off as the measured ones are large. Against 19 etch rates of Si, Ge and their compounds, each taken as one site's barrier, it's 27 kJ/mol (30%) off, and orders only 16 of 21 clear pairs rightly, so it doesn't predict selectivities. Its 22 activation energies are 30 kJ/mol (51%) too low on average. No molecule tested an oxidation, fluoride's attack on Si, or any bond of Si or Ge but Si–O, and nothing tested HfO₂, ZrO₂, a low-k film or any III–V compound but AlN. For Si–O bonds, ωB97M-V's barriers are 13 kJ/mol (19%) too high on average for four methylsiloxanes with H₃O⁺ and OH⁻, but 30 (30%) too low against six etch rates of silica. In our own tests, three new searches in place of the one, with an earlier and less thorough way of following them up, moved 102 barriers by 4 kJ/mol (6%) on average, 13 of them by over 10, and by at most 26. Converging and vibrating the structures again in a triple-zeta basis on every atom moved 21 smaller cases' barriers by 1.2 kJ/mol (1.4%) on average, and by at most 4. The forces leave out the grid's response. Adding it, on a finer grid, moved 34 structures' free energies by 0.3 kJ/mol on average (0.4% of a typical barrier), and by at most 3.", "separate_reactants": {"about": "The zero of every level is the cluster alone at 1 mol/L, and the etchant together with its waters at 1 mol/L, each in the continuum.", "cluster": {"centre": "Si6", "centre's_charge": 1.98, "centre's_neighbours": [{"atoms": "Si6–O5", "group": "O(P), which leaves", "length_ang": 1.662, "bond_order": 0.63, "charge": -0.98, "hydrogen_bonds_accepted": 0}, {"atoms": "Si6–O7", "group": "OH", "length_ang": 1.619, "bond_order": 0.78, "charge": -0.9, "hydrogen_bonds_accepted": 0, "angle_from_the_leaving_atom": 111}, {"atoms": "Si6–O8", "group": "OH", "length_ang": 1.632, "bond_order": 0.75, "charge": -0.9, "hydrogen_bonds_accepted": 1, "angle_from_the_leaving_atom": 101}, {"atoms": "Si6–O9", "group": "OH", "length_ang": 1.617, "bond_order": 0.79, "charge": -0.9, "hydrogen_bonds_accepted": 0, "angle_from_the_leaving_atom": 110}], "highest_filled_eV": -11.441, "lowest_empty_eV": 0.511}, "etchant_with_its_waters": {"molecules": "HF + 3 H₂O", "highest_filled_eV": -11.694}}, "mechanism": "associative: the centre takes a new group, and the bond breaks afterwards", "lowest_path_found": [{"point": "the reactants' complex", "molecules": "SiH₅PO₇ + F⁻ + H₃O⁺ + 2 H₂O", "free_energy_at_25_C_kJ_per_mol": {"ωB97M-V": -7.7, "PBE0-D3(BJ)": -19.2, "r²SCAN-D4": -23.6, "LC-ωPBE-D3(BJ)": -11.8, "CCSD(T)": -0.3}, "energy_without_thermal_terms_by_ωB97M-V_kJ_per_mol": -65.7, "centre": "Si6", "centre's_charge": 1.97, "centre's_neighbours": [{"atoms": "Si6–O5", "group": "O(P), which leaves", "length_ang": 1.65, "bond_order": 0.65, "charge": -0.98, "hydrogen_bonds_accepted": 0}, {"atoms": "Si6–O7", "group": "OH", "length_ang": 1.637, "bond_order": 0.73, "charge": -0.89, "hydrogen_bonds_accepted": 1, "angle_from_the_leaving_atom": 104}, {"atoms": "Si6–O8", "group": "OH", "length_ang": 1.611, "bond_order": 0.8, "charge": -0.94, "hydrogen_bonds_accepted": 0, "angle_from_the_leaving_atom": 111}, {"atoms": "Si6–O9", "group": "OH", "length_ang": 1.627, "bond_order": 0.77, "charge": -0.91, "hydrogen_bonds_accepted": 0, "angle_from_the_leaving_atom": 108}]}, {"point": "saddle 1", "what": "Between the two ends of its descents, Si6–F10 forms and H19 moves from F10 to O11.", "unstable_mode_per_cm": "192i", "that_mode_mostly_changes": ["Si6–F10", "F10–H19"], "free_energy_at_25_C_kJ_per_mol": {"ωB97M-V": 26.5, "PBE0-D3(BJ)": 21.8, "r²SCAN-D4": 14.5, "LC-ωPBE-D3(BJ)": 27.0, "CCSD(T)": 36.3}, "energy_without_thermal_terms_by_ωB97M-V_kJ_per_mol": -40.7, "centre": "Si6", "centre's_charge": 1.93, "centre's_neighbours": [{"atoms": "Si6–O5", "group": "O(P), which leaves", "length_ang": 1.668, "bond_order": 0.62, "charge": -0.97, "hydrogen_bonds_accepted": 0}, {"atoms": "Si6–O7", "group": "OH", "length_ang": 1.687, "bond_order": 0.64, "charge": -0.89, "hydrogen_bonds_accepted": 1, "angle_from_the_leaving_atom": 96}, {"atoms": "Si6–O8", "group": "OH", "length_ang": 1.645, "bond_order": 0.75, "charge": -0.91, "hydrogen_bonds_accepted": 0, "angle_from_the_leaving_atom": 117}, {"atoms": "Si6–O9", "group": "OH", "length_ang": 1.644, "bond_order": 0.76, "charge": -0.91, "hydrogen_bonds_accepted": 0, "angle_from_the_leaving_atom": 115}, {"atoms": "Si6–F10", "group": "F", "length_ang": 2.128, "bond_order": 0.24, "charge": -0.62, "hydrogen_bonds_accepted": 1, "angle_from_the_leaving_atom": 84}], "other_changing_bonds": [{"atoms": "F10–H19", "length_ang": 1.307, "bond_order": 0.27}, {"atoms": "O11–H19", "length_ang": 1.081, "bond_order": 0.55}]}, {"point": "intermediate 1", "what": "an adduct", "molecules": "SiH₆PO₇F + 3 H₂O", "free_energy_at_25_C_kJ_per_mol": {"ωB97M-V": -19.7, "PBE0-D3(BJ)": -24.8, "r²SCAN-D4": -30.6, "LC-ωPBE-D3(BJ)": -20.8, "CCSD(T)": -15.6}, "energy_without_thermal_terms_by_ωB97M-V_kJ_per_mol": -87.4, "centre": "Si6", "centre's_charge": 1.93, "centre's_neighbours": [{"atoms": "Si6–O5", "group": "O(P), which leaves", "length_ang": 1.817, "bond_order": 0.46, "charge": -0.97, "hydrogen_bonds_accepted": 0}, {"atoms": "Si6–O7", "group": "OH", "length_ang": 1.675, "bond_order": 0.69, "charge": -0.88, "hydrogen_bonds_accepted": 1, "angle_from_the_leaving_atom": 88}, {"atoms": "Si6–O8", "group": "OH", "length_ang": 1.681, "bond_order": 0.67, "charge": -0.87, "hydrogen_bonds_accepted": 1, "angle_from_the_leaving_atom": 88}, {"atoms": "Si6–O9", "group": "OH", "length_ang": 1.67, "bond_order": 0.69, "charge": -0.88, "hydrogen_bonds_accepted": 1, "angle_from_the_leaving_atom": 87}, {"atoms": "Si6–F10", "group": "F", "length_ang": 1.71, "bond_order": 0.51, "charge": -0.65, "hydrogen_bonds_accepted": 0, "angle_from_the_leaving_atom": 179}]}, {"point": "saddle 2", "what": "Between the two ends of its descents, Si6–O5 breaks.", "unstable_mode_per_cm": "133i", "that_mode_mostly_changes": ["O5–Si6"], "free_energy_at_25_C_kJ_per_mol": {"ωB97M-V": -6.2, "PBE0-D3(BJ)": -6.5, "r²SCAN-D4": -12.3, "LC-ωPBE-D3(BJ)": -1.7, "CCSD(T)": -2.6}, "energy_without_thermal_terms_by_ωB97M-V_kJ_per_mol": -71.1, "centre": "Si6", "centre's_charge": 1.97, "centre's_neighbours": [{"atoms": "Si6–O5", "group": "O(P), which leaves", "length_ang": 2.303, "bond_order": 0.2, "charge": -1.0, "hydrogen_bonds_accepted": 1}, {"atoms": "Si6–O7", "group": "OH", "length_ang": 1.649, "bond_order": 0.71, "charge": -0.88, "hydrogen_bonds_accepted": 1, "angle_from_the_leaving_atom": 80}, {"atoms": "Si6–O8", "group": "OH", "length_ang": 1.653, "bond_order": 0.7, "charge": -0.88, "hydrogen_bonds_accepted": 1, "angle_from_the_leaving_atom": 82}, {"atoms": "Si6–O9", "group": "OH", "length_ang": 1.632, "bond_order": 0.77, "charge": -0.91, "hydrogen_bonds_accepted": 0, "angle_from_the_leaving_atom": 81}, {"atoms": "Si6–F10", "group": "F", "length_ang": 1.639, "bond_order": 0.58, "charge": -0.61, "hydrogen_bonds_accepted": 0, "angle_from_the_leaving_atom": 178}]}, {"point": "the products' complex", "molecules": "H₃PO₄ + SiH₃O₃F + 3 H₂O", "free_energy_at_25_C_kJ_per_mol": {"ωB97M-V": -27.4, "PBE0-D3(BJ)": -34.0, "r²SCAN-D4": -37.7, "LC-ωPBE-D3(BJ)": -22.8, "CCSD(T)": -26.4}, "energy_without_thermal_terms_by_ωB97M-V_kJ_per_mol": -97.6, "centre": "Si6", "centre's_charge": 2.0, "centre's_neighbours": [{"atoms": "Si6–O5", "group": "OH(P), which leaves", "length_ang": 4.3, "bond_order": 0, "charge": -0.87, "hydrogen_bonds_accepted": 0}, {"atoms": "Si6–O7", "group": "OH", "length_ang": 1.621, "bond_order": 0.78, "charge": -0.93, "hydrogen_bonds_accepted": 0}, {"atoms": "Si6–O8", "group": "OH", "length_ang": 1.63, "bond_order": 0.75, "charge": -0.92, "hydrogen_bonds_accepted": 1}, {"atoms": "Si6–O9", "group": "OH", "length_ang": 1.621, "bond_order": 0.78, "charge": -0.94, "hydrogen_bonds_accepted": 0}, {"atoms": "Si6–F10", "group": "F", "length_ang": 1.609, "bond_order": 0.62, "charge": -0.59, "hydrogen_bonds_accepted": 0}]}], "barrier": {"at_25_C_kJ_per_mol": {"ωB97M-V": 34.2, "PBE0-D3(BJ)": 41.1, "r²SCAN-D4": 38.1, "LC-ωPBE-D3(BJ)": 38.7, "CCSD(T)": 36.7, "ωB97M-V in C-PCM": 36.3}, "range_over_the_methods_kJ_per_mol": 6.9, "that_range_as_percent_of_ωB97M-V's_barrier": 20, "by_ωB97M-V_it_runs": "from the reactants' complex to saddle 1", "its_parts_by_ωB97M-V_kJ_per_mol": {"energy_in_a_vacuum": 19.3, "the_continuum": 5.8, "zero_point_energy": 6.5, "thermal_enthalpy": -3.3, "minus_T_times_entropy": 5.9}, "the_same_rise_by_the_structures'_B3LYP-D4_kJ_per_mol": 44.6}, "rates": [{"celsius": 25, "barrier_by_ωB97M-V_kJ_per_mol": 34.2, "log10_of_the_rate_per_second_with_1_mol_per_L_of_etchant": {"ωB97M-V": 6.8, "PBE0-D3(BJ)": 5.6, "r²SCAN-D4": 6.1, "LC-ωPBE-D3(BJ)": 6.0, "CCSD(T)": 6.4, "ωB97M-V in C-PCM": 6.4}, "log10_of_the_dilute_rate_constant_from_the_separate_reactants_by_ωB97M-V_L_per_mol_s": 8.2}, {"celsius": 80, "barrier_by_ωB97M-V_kJ_per_mol": 38.1, "log10_of_the_rate_per_second_with_1_mol_per_L_of_etchant": {"ωB97M-V": 7.2, "PBE0-D3(BJ)": 6.7, "r²SCAN-D4": 7.1, "LC-ωPBE-D3(BJ)": 7.0, "CCSD(T)": 5.8, "ωB97M-V in C-PCM": 6.2}}], "another_path": {"mechanism": "associative: the centre takes a new group, and the bond breaks afterwards", "points": ["the reactants' complex", {"point": "saddle 3", "what": "Between the two ends of its descents, Si6–F10 forms and H25 moves from O13 to O7.", "unstable_mode_per_cm": "168i", "that_mode_mostly_changes": ["Si6–F10"], "free_energy_at_25_C_kJ_per_mol": {"ωB97M-V": 32.4, "PBE0-D3(BJ)": 27.5, "r²SCAN-D4": 17.1, "LC-ωPBE-D3(BJ)": 31.7, "CCSD(T)": 44.7}, "energy_without_thermal_terms_by_ωB97M-V_kJ_per_mol": -37.2, "centre": "Si6", "centre's_charge": 1.94, "centre's_neighbours": [{"atoms": "Si6–O5", "group": "O(P), which leaves", "length_ang": 1.652, "bond_order": 0.63, "charge": -0.97, "hydrogen_bonds_accepted": 0}, {"atoms": "Si6–O7", "group": "OH", "length_ang": 1.682, "bond_order": 0.64, "charge": -0.86, "hydrogen_bonds_accepted": 1, "angle_from_the_leaving_atom": 96}, {"atoms": "Si6–O8", "group": "OH", "length_ang": 1.634, "bond_order": 0.77, "charge": -0.9, "hydrogen_bonds_accepted": 0, "angle_from_the_leaving_atom": 117}, {"atoms": "Si6–O9", "group": "OH", "length_ang": 1.633, "bond_order": 0.77, "charge": -0.91, "hydrogen_bonds_accepted": 0, "angle_from_the_leaving_atom": 114}, {"atoms": "Si6–F10", "group": "F", "length_ang": 2.3, "bond_order": 0.18, "charge": -0.67, "hydrogen_bonds_accepted": 2, "angle_from_the_leaving_atom": 81}], "other_changing_bonds": [{"atoms": "O7–H25", "length_ang": 1.533, "bond_order": 0.18}, {"atoms": "O13–H25", "length_ang": 1.032, "bond_order": 0.64}]}, {"point": "intermediate 2", "what": "an adduct", "molecules": "SiH₆PO₇F + 3 H₂O", "free_energy_at_25_C_kJ_per_mol": {"ωB97M-V": -11.9, "PBE0-D3(BJ)": -13.4, "r²SCAN-D4": -20.1, "LC-ωPBE-D3(BJ)": -12.5, "CCSD(T)": -10.0}, "energy_without_thermal_terms_by_ωB97M-V_kJ_per_mol": -79.3, "centre": "Si6", "centre's_charge": 1.95, "centre's_neighbours": [{"atoms": "Si6–O5", "group": "O(P), which leaves", "length_ang": 1.751, "bond_order": 0.51, "charge": -1.0, "hydrogen_bonds_accepted": 0}, {"atoms": "Si6–O7", "group": "OH", "length_ang": 1.671, "bond_order": 0.69, "charge": -0.88, "hydrogen_bonds_accepted": 1, "angle_from_the_leaving_atom": 91}, {"atoms": "Si6–O8", "group": "OH₂", "length_ang": 1.731, "bond_order": 0.56, "charge": -0.72, "hydrogen_bonds_accepted": 0, "angle_from_the_leaving_atom": 86}, {"atoms": "Si6–O9", "group": "OH", "length_ang": 1.668, "bond_order": 0.7, "charge": -0.88, "hydrogen_bonds_accepted": 1, "angle_from_the_leaving_atom": 89}, {"atoms": "Si6–F10", "group": "F", "length_ang": 1.69, "bond_order": 0.52, "charge": -0.64, "hydrogen_bonds_accepted": 0, "angle_from_the_leaving_atom": 174}], "imaginary_modes_counted_as_real_per_cm": ["46i"]}, {"point": "saddle 4", "what": "Between the two ends of its descents, H19 moves from O8 to O13.", "unstable_mode_per_cm": "259i", "that_mode_mostly_changes": ["O8–H19", "O13–H19"], "free_energy_at_25_C_kJ_per_mol": {"ωB97M-V": -10.6, "PBE0-D3(BJ)": -13.7, "r²SCAN-D4": -21.8, "LC-ωPBE-D3(BJ)": -12.2, "CCSD(T)": -6.5}, "energy_without_thermal_terms_by_ωB97M-V_kJ_per_mol": -72.8, "centre": "Si6", "centre's_charge": 1.93, "centre's_neighbours": [{"atoms": "Si6–O5", "group": "O(P), which leaves", "length_ang": 1.771, "bond_order": 0.49, "charge": -1.0, "hydrogen_bonds_accepted": 0}, {"atoms": "Si6–O7", "group": "OH", "length_ang": 1.679, "bond_order": 0.68, "charge": -0.88, "hydrogen_bonds_accepted": 1, "angle_from_the_leaving_atom": 90}, {"atoms": "Si6–O8", "group": "OH", "length_ang": 1.696, "bond_order": 0.63, "charge": -0.81, "hydrogen_bonds_accepted": 1, "angle_from_the_leaving_atom": 87}, {"atoms": "Si6–O9", "group": "OH", "length_ang": 1.674, "bond_order": 0.69, "charge": -0.89, "hydrogen_bonds_accepted": 1, "angle_from_the_leaving_atom": 87}, {"atoms": "Si6–F10", "group": "F", "length_ang": 1.7, "bond_order": 0.52, "charge": -0.64, "hydrogen_bonds_accepted": 0, "angle_from_the_leaving_atom": 177}], "other_changing_bonds": [{"atoms": "O8–H19", "length_ang": 1.29, "bond_order": 0.34}, {"atoms": "O13–H19", "length_ang": 1.144, "bond_order": 0.49}], "other_imaginary_modes_counted_as_real_per_cm": ["72i"]}, "intermediate 1", "saddle 2", "the products' complex"], "barrier_at_25_C_kJ_per_mol": {"ωB97M-V": 40.1, "PBE0-D3(BJ)": 46.7, "r²SCAN-D4": 40.7, "LC-ωPBE-D3(BJ)": 43.5, "CCSD(T)": 45.1, "ωB97M-V in C-PCM": 45.6}}, "net_reaction": {"about": "That bond's reaction with the neutral reagent, between separate molecules in the continuum with no explicit water, each at 1 mol/L but for water, which is pure. Against eight measured equilibria, ωB97M-V's net reactions are 28 kJ/mol (109%) too favourable for the four in which HF replaces a borate's OH, and 6 (47%) off on average for the rest. Against the NBS tables (Wagman et al., J. Phys. Chem. Ref. Data 11, Suppl. 2, 1982), ωB97M-V in SMD hydrates a lone HF 14 kJ/mol (43%) too weakly, and a water 4 kJ/mol (16%) too strongly, which by itself makes the side with HF too high.", "smiles": "F + O=P(O)(O)O[Si](O)(O)O >> O=P(O)(O)O + O[Si](O)(O)F", "free_energy_at_25_C_kJ_per_mol": {"ωB97M-V": -41.6, "PBE0-D3(BJ)": -39.8, "r²SCAN-D4": -44.6, "LC-ωPBE-D3(BJ)": -38.6, "CCSD(T)": -40.9}, "energy_without_thermal_terms_by_ωB97M-V_kJ_per_mol": -28.7}, "starts_in_the_search": 9860, "series": ["Si(OH)₃ bound to a glass's dopant through O, in which what changes is the group that leaves", "Si(OH)₃–OPO(OH)₂ with each etchant"], "structures_ang": {"the separate cluster": ["O -0.582 2.115 -0.240", "P 0.172 1.199 -1.285", "O 1.062 1.993 -2.139", "O -0.923 0.339 -2.044", "O 0.894 0.078 -0.455", "Si 0.481 -0.945 0.788", "O 0.092 -2.417 0.239", "O -0.746 -0.121 1.479", "O 1.769 -1.212 1.728", "H -0.997 1.615 0.496", "H -1.496 0.835 -2.657", "H -0.673 -2.530 -0.346", "H -1.244 -0.471 2.234", "H 2.190 -0.479 2.203"], "the reactants' complex": ["O 1.478 1.843 0.583", "P 0.999 0.975 -0.527", "O 1.703 -0.412 -0.631", "O 1.180 1.655 -1.914", "O -0.548 0.699 -0.362", "Si -1.679 -0.502 -0.411", "O -1.560 -1.106 -1.928", "O -1.384 -1.631 0.698", "O -3.136 0.159 -0.110", "F -0.109 -0.905 2.847", "O 0.362 1.410 2.870", "O 2.031 -1.752 1.504", "O -0.060 0.380 -3.771", "H 1.851 -0.942 0.247", "H 0.709 1.185 -2.698", "H -2.161 -1.802 -2.233", "H -0.953 -1.376 1.559", "H -3.502 0.816 -0.722", "H 0.133 0.302 2.882", "H 0.832 1.623 1.990", "H 0.984 1.615 3.590", "H 1.290 -1.487 2.101", "H 2.846 -1.509 1.971", "H -0.644 0.955 -4.290", "H -0.660 -0.193 -3.244"], "saddle 1": ["O -1.991 -0.752 1.620", "P -1.210 0.243 0.833", "O -2.168 1.249 0.125", "O -0.230 1.022 1.776", "O -0.363 -0.410 -0.305", "Si 1.117 -1.039 -0.750", "O 1.864 0.442 -1.061", "O 2.105 -1.557 0.459", "O 1.178 -1.651 -2.274", "F 0.185 -2.917 -0.387", "O -1.720 -3.181 1.026", "O -1.012 3.254 -0.980", "O 1.277 2.611 0.381", "H -1.416 4.100 -0.728", "H 0.374 1.705 1.329", "H 2.769 0.394 -1.402", "H 1.891 -2.440 0.795", "H 0.808 -2.543 -2.356", "H -0.869 -3.103 0.363", "H -2.483 -3.499 0.513", "H -1.911 -2.201 1.305", "H -0.136 3.232 -0.526", "H -1.735 2.063 -0.333", "H 1.650 1.881 -0.185", "H 2.026 3.097 0.759"], "intermediate 1": ["O -1.206 -1.057 2.119", "P -0.462 0.167 1.564", "O 0.389 0.668 2.754", "O -1.506 1.262 1.144", "O 0.395 -0.158 0.348", "Si 0.887 0.558 -1.247", "O 2.286 1.115 -0.513", "O -0.501 1.505 -1.200", "O 0.823 -0.992 -1.867", "F 1.346 1.215 -2.758", "O -1.194 -2.808 -1.501", "O 2.388 2.030 2.036", "O -2.745 -2.252 0.586", "H 1.205 1.272 2.505", "H -1.315 1.557 0.197", "H 2.882 1.584 -1.116", "H -0.612 2.141 -1.922", "H 1.068 -1.046 -2.803", "H -1.892 -1.550 1.464", "H -0.762 -3.666 -1.375", "H -0.455 -2.157 -1.589", "H 2.424 1.765 1.079", "H 2.211 2.984 2.037", "H -2.193 -2.461 -0.224", "H -3.463 -1.676 0.279"], "saddle 2": ["O -2.532 -0.081 1.081", "P -1.295 0.666 0.518", "O -0.601 1.332 1.752", "O -1.913 1.784 -0.400", "O -0.333 -0.182 -0.267", "Si 0.912 0.199 -2.166", "O 2.103 0.304 -1.030", "O -0.084 1.513 -2.271", "O 0.302 -1.269 -2.536", "F 1.801 0.413 -3.527", "O 1.887 1.745 1.308", "O 0.362 -2.498 1.108", "O -1.928 -2.089 2.511", "H 0.395 1.546 1.609", "H -1.347 1.878 -1.219", "H 3.003 0.394 -1.384", "H 0.039 2.096 -3.037", "H -0.311 -1.634 -1.880", "H -1.709 -1.851 3.425", "H 2.013 1.256 0.458", "H 2.089 2.672 1.104", "H 0.203 -1.712 0.537", "H 0.328 -3.258 0.509", "H -2.319 -0.880 1.710", "H -1.065 -2.344 2.085"], "the products' complex": ["O 0.611 -0.524 -1.850", "P 1.854 -0.227 -1.077", "O 3.171 -0.439 -1.920", "O 2.032 -1.138 0.184", "O 2.004 1.268 -0.655", "Si -2.255 0.952 -0.156", "O -1.832 2.152 0.848", "O -2.017 -0.493 0.561", "O -1.582 1.010 -1.630", "F -3.828 1.195 -0.392", "O -1.168 -2.446 -0.991", "O 0.791 1.888 1.553", "O 0.278 -0.736 2.054", "H 3.158 -1.200 -2.527", "H 1.333 -1.046 0.918", "H -0.890 2.180 1.150", "H -1.814 -1.281 -0.029", "H -0.753 0.484 -1.778", "H 1.550 1.551 0.212", "H -1.750 -2.718 -1.718", "H -0.471 -1.887 -1.408", "H 0.716 1.012 2.001", "H 1.246 2.484 2.169", "H 0.241 -1.320 2.827", "H -0.625 -0.724 1.654"], "saddle 3": ["O 1.734 1.863 0.315", "P 1.339 0.721 -0.669", "O 2.136 -0.575 -0.336", "O 1.564 1.110 -2.095", "O -0.174 0.459 -0.379", "Si -1.414 -0.627 -0.269", "O -1.853 -0.569 -1.892", "O -1.018 -2.205 -0.115", "O -2.754 -0.034 0.450", "F -0.748 -0.637 1.932", "O 0.347 1.682 2.446", "O 1.679 -1.554 1.966", "O -0.379 0.627 -3.607", "H 2.015 -0.964 0.617", "H 0.466 0.871 -3.025", "H -2.558 -1.151 -2.213", "H -0.776 -2.470 0.786", "H -2.679 -0.010 1.418", "H -0.111 0.805 2.316", "H 1.229 1.829 1.221", "H 0.866 1.590 3.260", "H 0.739 -1.235 2.071", "H 2.185 -1.127 2.675", "H -0.798 1.458 -3.899", "H -1.037 0.145 -2.974"], "intermediate 2": ["O -3.285 -0.131 0.786", "P -1.945 -0.951 0.814", "O -2.156 -2.320 0.274", "O -1.446 -0.984 2.321", "O -0.905 -0.127 0.031", "Si 0.615 0.737 0.146", "O 0.685 0.443 1.789", "O 1.248 -0.454 -0.939", "O -0.151 2.096 -0.445", "F 2.135 1.475 0.120", "O 3.636 -0.656 -1.812", "O -2.755 2.399 0.484", "O -0.037 -2.566 -1.508", "H 3.817 -0.051 -2.550", "H -0.600 -0.463 2.416", "H 1.473 0.751 2.261", "H 2.221 -0.480 -1.265", "H 0.416 2.872 -0.561", "H 0.724 -1.323 -1.179", "H 4.311 -0.447 -1.146", "H -3.136 0.876 0.727", "H -2.713 2.900 1.313", "H -1.827 2.378 0.146", "H 0.488 -3.362 -1.327", "H -0.812 -2.612 -0.894"], "saddle 4": ["O -3.325 -0.163 0.746", "P -1.951 -0.923 0.781", "O -2.088 -2.292 0.198", "O -1.483 -0.973 2.296", "O -0.938 -0.050 0.031", "Si 0.649 0.728 0.147", "O 0.701 0.366 1.786", "O 1.201 -0.434 -0.957", "O -0.090 2.141 -0.361", "F 2.184 1.456 0.182", "O 3.711 -0.653 -1.796", "O -2.769 2.373 0.446", "O -0.011 -2.495 -1.415", "H 3.816 -0.338 -2.708", "H -0.607 -0.497 2.391", "H 1.501 0.626 2.265", "H 2.158 -0.443 -1.243", "H 0.498 2.907 -0.430", "H 0.571 -1.532 -1.208", "H 4.358 -0.142 -1.284", "H -3.194 0.846 0.690", "H -2.790 2.900 1.260", "H -1.822 2.361 0.167", "H 0.545 -3.256 -1.173", "H -0.826 -2.514 -0.810"]}, "run_times": ["search by a learned potential (OrbMol-v2) plus a model of solvation (25 atoms): 665 s on 32 vCPUs (AMD EPYC).", "convergence of saddles, with the descents to their ends, by B3LYP-D4 in C-PCM water, in PySCF, 5 runs (25 atoms): 236 to 1,242 s each on 8 vCPUs (AMD EPYC, Intel Xeon).", "relaxation of the lowest candidates by B3LYP-D4 in C-PCM water, in PySCF, 7 runs (14 to 25 atoms): 173 to 769 s each on 8 vCPUs (AMD EPYC, Intel Xeon).", "vibrations by B3LYP-D4 in C-PCM water, in PySCF, 10 runs (14 to 25 atoms): 196 to 1,046 s each on 16 vCPUs (AMD EPYC, Intel Xeon).", "def2-TZVPD single points in PySCF, in four functionals in SMD water, and in ωB97M-V also in C-PCM and a vacuum, 16 runs (2 to 25 atoms): 11 to 1,649 s each on 4 vCPUs (AMD EPYC, Intel Xeon).", "search by a learned potential (OrbMol-v2) plus a model of solvation, 3 runs (11 to 14 atoms): 125 to 238 s each on 16 vCPUs (AMD EPYC).", "relaxation of the lowest candidates by B3LYP-D4 in C-PCM water, in PySCF, 8 runs (2 to 11 atoms): 12 to 117 s each on 4 vCPUs (AMD EPYC, Intel Xeon).", "vibrations by B3LYP-D4 in C-PCM water, in PySCF, 5 runs (2 to 11 atoms): 7 to 113 s each on 4 vCPUs (AMD EPYC, Intel Xeon).", "search by a learned potential (OrbMol-v2) plus a model of solvation, 3 runs (2 to 8 atoms): 11 to 161 s each on 4 vCPUs (AMD EPYC)."]}